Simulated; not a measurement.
{"formula": "Lu2TiO5", "space_group": "Pnma", "property": "lattice thermal conductivity", "of": {"temperature_K": 300}, "method": {"name": "the phonons' Boltzmann equation with three-phonon, four-phonon and isotope scattering, and wave-like tunnelling between branches, on forces from r²SCAN", "program": "The DFT code, phono3py 4.13 and FourPhonon 1.3, with our own scripts for the force constants", "known_error": "In our test of r²SCAN near 300 K on 44 crystals that are bonded in three dimensions, it lay typically 13% above single crystals' measured values and 50% above polycrystals', and one in ten was off by a factor of 2."}, "notes": ["The crystal is taken as perfectly ordered, and any mixing of its elements on one kind of site, as in a solid solution, would usually lower the conductivity, and greatly if their masses differ widely.", "The conductivity is a mean over directions, for the perfect lattice as it is at 0 K, whether or not that survives to this temperature.", "The force constants were fitted to the forces in 46 randomly displaced supercells, with Born charges found by perturbation theory with r²SCAN.", "The strongest bonds set the cubic forces' share, which says little of a loosely held atom.", "The carriers' medians are weighted by the heat that each mode carries, and that of the free path needn't be the product of the other two. These medians follow whichever modes still carry the heat, so more scattering can raise them.", "Branches are counted from the lowest at each wavevector.", "The phonons' mesh has 165 wavevectors, and a listed mode's share of the heat is that of all its equivalent wavevectors together. The modes nearest Γ also stand for the longer waves that the mesh misses, so their shares, and those of the lowest frequencies, depend on the mesh.", "Tunnelling between branches is in the conductivity, and is left out of the shares of the heat and of the medians.", "The grains' walls are taken to scatter every phonon. The values by axis within one grain have the bulk crystal's tunnelling.", "An element's sites are numbered in the order in which the structure lists them.", "Wavevectors q are in the reciprocal axes of the conventional cell.", "The remaining notes are on the crystal's structure and ground state.", "In a wide-gap oxide of Ti, V, Nb, Ta, Mo or W, the gap in r²SCAN is typically 0 to 15% below the measured edge of absorption, by our tests."], "caution": "The crystal's structure or ground state is in some doubt; see the notes after the results.", "values": {"conductivity_W_per_m_K": 7.0, "conductivity_by_axis_W_per_m_K": {"a": 5.5, "b": 9.2, "c": 6.3}, "isotopically_pure_conductivity_W_per_m_K": 7.0, "conductivity_in_100_nm_grains_W_per_m_K": 4.1, "conductivity_by_axis_within_one_100_nm_grain_W_per_m_K": {"a": 3.0, "b": 5.8, "c": 3.4}, "frequency_below_which_heat_is_carried_in_100_nm_grains_cm-1": {"50%": 71, "90%": 290}, "percent_of_heat_by_the_lowest_three_branches_in_100_nm_grains": 48, "lattice_thermal_diffusivity_mm2_per_s": 2.8, "isochoric_heat_capacity_MJ_per_m3_K": 2.5, "heat_carriers": {"median_free_path_nm": 69, "median_speed_km_per_s": 2.8, "median_lifetime_ps": 23, "percent_of_heat_capacity_that_carries_half_the_heat": 0.51}, "frequency_below_which_heat_is_carried_cm-1": {"50%": 51, "90%": 146}, "percent_of_heat_by_frequency_cm-1": {"0 to 50": 48, "50 to 100": 37, "100 to 150": 6, "150 to 200": 2, "200 to 250": 1, "250 to 300": 1, "300 to 350": 1, "over 350": 4}, "percent_of_heat_by_branch": {"1": 19, "2": 33, "3": 13, "4": 8, "5": 6, "6": 2, "7 to 96": 19}, "modes_that_carry_the_most_heat": [{"branch": 2, "at": "q = (0, 1/11, 0)", "equivalent_wavevectors": 2, "frequency_cm-1": 31, "speed_km_per_s": 3.6, "lifetime_ps": 140, "percent_of_heat": 6.2}, {"branch": 2, "at": "q = (0, 0, 1/3)", "equivalent_wavevectors": 2, "frequency_cm-1": 36, "speed_km_per_s": 3.4, "lifetime_ps": 100, "percent_of_heat": 5.3}, {"branch": 3, "at": "q = (1/5, 0, 0)", "equivalent_wavevectors": 2, "frequency_cm-1": 35, "speed_km_per_s": 5.1, "lifetime_ps": 67, "percent_of_heat": 4.3}, {"branch": 2, "at": "q = (1/5, 0, 1/3)", "equivalent_wavevectors": 4, "frequency_cm-1": 41, "speed_km_per_s": 3.1, "lifetime_ps": 57, "percent_of_heat": 3.9}, {"branch": 2, "at": "q = (1/5, 1/11, 0)", "equivalent_wavevectors": 4, "frequency_cm-1": 36, "speed_km_per_s": 3.3, "lifetime_ps": 61, "percent_of_heat": 3.8}, {"branch": 1, "at": "q = (1/5, 0, 1/3)", "equivalent_wavevectors": 4, "frequency_cm-1": 34, "speed_km_per_s": 2.7, "lifetime_ps": 56, "percent_of_heat": 2.8}, {"branch": 3, "at": "q = (0, 1/11, 0)", "equivalent_wavevectors": 2, "frequency_cm-1": 47, "speed_km_per_s": 5.3, "lifetime_ps": 26, "percent_of_heat": 2.5}, {"branch": 4, "at": "q = (0, 0, 1/3)", "equivalent_wavevectors": 2, "frequency_cm-1": 55, "speed_km_per_s": 4.8, "lifetime_ps": 23, "percent_of_heat": 2.5}], "heat_capacity_weighted_anharmonic_linewidth_percent_of_frequency": 2.3, "cubic_forces_at_classical_thermal_displacements_percent_of_harmonic": 14, "four_phonon_percent_of_heat_carrying_phonons_scattering": 3, "tunnelling_percent_of_conductivity": 8}, "structure": {"cell": {"a": 10.167, "b": 3.612, "c": 11.136}, "sites": [["Lu", "4c", 0.1203, 0.25, 0.2249], ["Lu", "4c", 0.1354, 0.25, 0.556], ["Ti", "4c", 0.1692, 0.25, 0.883], ["O", "4c", 0.2246, 0.25, 0.0458], ["O", "4c", 0.2504, 0.25, 0.7295], ["O", "4c", 0.2635, 0.25, 0.3856], ["O", "4c", 0.4947, 0.25, 0.106], ["O", "4c", 0.4991, 0.25, 0.6523]], "relaxed_in": "r²SCAN", "starting_structure": "a calculated one from the Materials Project"}, "ground_state": {"method": "r²SCAN", "program": "dft", "energy_above_hull_meV_per_atom": 0, "magnetic_order": "none"}, "notes_on_the_results": {"notes": ["The conductivity would be 3% higher without four-phonon scattering, and unchanged in the relaxation-time approximation.", "Our own correction for the longest sound waves, which phono3py's mesh samples poorly, gives 19% of the conductivity.", "Tunnelling isn't calculated again for the mean values without four-phonon scattering, with one isotope of each element and in grains, but is held at 0.55 W/(m K).", "By the fitted force constants, the lowest optical mode at Γ is 72 cm⁻¹, moving the atoms mostly along a, with 72% of its kinetic energy on Lu (65% on Lu1), 16% on O and 12% on Ti; and the lowest mode of the waves that double the cell, at q = (0, 0, 1/2), is 40 cm⁻¹, moving the atoms mostly along a, with 75% of its kinetic energy on Lu (38% on Lu1 and 37% on Lu2) and 16% on O. Under 40 cm⁻¹ the fit can be off by tens of cm⁻¹, and can hide a weak instability.", "A separate calculation of its harmonic spectrum, by frozen waves, found no imaginary mode at its own wavevectors.", "The remaining notes are on the crystal's structure and ground state.", "Learned potentials relaxed some other structures of this formula and put them higher, and DFT didn't calculate them, so one may still be lower."]}, "run_times": {"this_property": ["Drawing of randomly displaced supercells: 4 s on 4 vCPUs (AMD EPYC).", "r²SCAN single point, 50 runs: from 16 s (128 atoms, 2 k-points) to 2.1 min (160 atoms, 2×2×2 k-mesh) on 16 vCPUs (AMD EPYC), summing to 31 min.", "r²SCAN DFPT permittivity and Born charges with their ground state (32 atoms, 24 k-points, further k-points of its own for the field's response): 38 s on 16 vCPUs (AMD EPYC).", "phono3py and FourPhonon, phonon Boltzmann transport with three-phonon scattering and randomly sampled four-phonon processes, after a fit of force constants to given forces (32 atoms, 165 three-phonon q-points): 9.7 min on 16 vCPUs (AMD EPYC).", "Together these used 11 vCPU-hours."]}}